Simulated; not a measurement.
{"formula": "V2OF5", "space_group": "C2", "property": "a calculation that gave no result", "of": {"calculation": "magnetocrystalline anisotropy", "settings": {"functional": "r2SCAN", "self-consistent": false}}, "method": {"name": "magnetocrystalline anisotropy, for the crystal as relaxed in r²SCAN+U (U = 1 eV on V)", "program": "dft"}, "notes": ["The remaining notes are on the crystal's structure and ground state.", "In our tests on five chlorides and bromides, the gap in r²SCAN with a U was up to 1.5 eV too narrow. We have tested no fluoride, whose gap may be several eV too narrow.", "r²SCAN+U can choose the wrong magnetic order, or give one to a crystal that really has none."], "caution": "The crystal's structure or ground state is in some doubt; see the notes after the results.", "structure": {"cell": {"a": 8.891, "b": 5.13, "c": 9.35, "beta": 108.95}, "sites": [["V", "4c", 0.1112, 0, 0.3672], ["V", "4c", 0.1231, 0.5261, 0.871], ["O", "4c", 0.0324, 0.821, 0.7441], ["F", "2a", 0, 0.6165, 0], ["F", "2b", 0, 0.1281, 0.5], ["F", "4c", 0.0532, 0.3207, 0.2491], ["F", "4c", 0.2003, 0.2088, -0.0014], ["F", "4c", 0.2089, 0.7309, 0.5097], ["F", "4c", 0.2418, 0.4189, 0.7443]], "relaxed_in": "r²SCAN+U (U = 1 eV on V)", "starting_structure": "a calculated one from the Alexandria database"}, "ground_state": {"method": "r²SCAN+U", "program": "dft", "energy_above_hull_meV_per_atom": 0, "magnetic_order": "ferromagnetic", "kind_of_order_is_decided_in_this_method": false}, "notes_on_the_results": {"notes": ["The anisotropy is not settled, since the spins' response to spin–orbit coupling comes out unstable. An unstable response may be the method's fault, or the calculated collinear order may be no minimum.", "The remaining notes are on the crystal's structure and ground state.", "The magnetic order is undecided, since the lowest states are too close to rank with confidence."]}, "run_times": {"this_calculation": ["r²SCAN single point with force-theorem magnetic anisotropy, stopped by an error, 3 runs (16 atoms, 64 k-points, spin-polarised): 59 to 78 s each on 16 vCPUs (Intel Xeon), summing to 3.4 min."]}}